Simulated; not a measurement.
{"step": "NH2* → NH* + H*", "face": "NbSi₂(10-12)", "about": "Part of a network of reactions for the thermal atomic layer deposition of NbSi2 on itself. The slab was cut from the crystal at rev-vdW-DF2's lattice (a = 4.810, c = 6.607 Å), and is 7.6 Å thick, with its lowest 52% of atoms held and Si outermost. In rev-vdW-DF2 it had the lowest surface energy, by only 1 to 3%, of 24 endings of 6 low-index faces that aren't polar, each in its smallest cell, at chemical potentials midway between those of the film's equilibria with its two neighbouring solids. In rev-vdW-DF2's tests of this slab with Cl, CO and an adatom, a finer k-mesh than the energies' moved an energy of adsorption by up to 0.006 eV (0.5%), a wider cell (where the site was the same) by 0.01 eV (1.0%), and more held layers by 0.03 eV (2.5%), where the percentages are of those energies' mean size.", "method": "Plane-wave PAW DFT in our DFT code. rev-vdW-DF2 made the structures and vibrations, from starts that learned potentials proposed, and r²SCAN+rVV10, optB88-vdW and RPBE are single points on those structures. optB88-vdW is close kin to rev-vdW-DF2, so their agreement shows little, and RPBE has no dispersion, so it binds large fragments too weakly. A star marks what is adsorbed. Each fragment is alone in its cell on a clean face, where a film that grows is crowded and rough. Energies are electronic, with no zero-point energy unless they say so. The slab is Nb27Si60, with its lowest 45 atoms held, in a cell of 1.53 nm² by 22.5 Å, with a dipole correction. Its k-mesh is 2×2 shifted for structures and 3×3 shifted for energies, which are extrapolated from a Gaussian smearing of 0.2 eV. Each energy had a search for lower electronic states. rev-vdW-DF2's also tested for a magnet, and the other methods have spin only where it found one. Wavenumbers are with the slab held still, so by the reduced mass the stretch of a bond to one of its atoms is too low, by up to about half where that atom is much the lighter. Reactants and products are each at their lowest found, and apart, from runs that aren't among those timed here. Atoms count as bonded within 1.22 times the sum of their covalent radii plus 0.1 Å, and hollows of different stacking aren't told apart.", "search": "The learned potential PET-MAD began 18 scans and 40 guesses with the bonds half made, and refined the lowest, which it also tried at 24 other places. Another learned potential climbed from 32 copies of the lowest tops. DFT tried 3 of the lowest paths, and a lower one may exist. Moves between sites and conformers are taken to be faster than the step. One calculator jumped between all these structures, which is the likely cause of any warning on its trajectory's energy.", "known_errors": ["Against 15 barriers of small molecules on Ru, Rh, Ir and NiAl, derived from measurements (three are those of functionals that match molecular beams, one of them RPBE), the mean absolute error was 0.41 eV (46% of the mean size) in rev-vdW-DF2, 0.50 (55%) in r²SCAN+rVV10, 0.35 (39%) in optB88-vdW and 0.16 (18%) in RPBE. On average rev-vdW-DF2 put the 7 from the gas 0.56 eV (77%) too low, the 5 splittings on the surface 0.29 eV (31%) too low and the 3 recombinations 0.28 eV (22%) too high. In rev-vdW-DF2, 29 differences between them of over 0.2 eV (0.87 on average) were 58% off, and 86% had the right sign. So rev-vdW-DF2 missed our pass mark (0.2 eV and 25%, with differences under 50% off and 85% right in sign). RPBE met it. Trends between faces are barely tested. No measured case had a halogen, a precursor or a large ligand, or was on Mo or a silicide.", "A random 162 steps were searched again on PET-MAD alone, about three times as hard and from another seed. In rev-vdW-DF2 its top was over 0.1 eV lower (about 14% of a typical barrier) in 24, and that much higher in 11. Only 10 of the lower ones were converged saddles that lead to the products, and those were at most 0.5 eV lower.", "As a test of the program alone, VASP made r²SCAN+rVV10 single points on the same structures for 1099 steps of smaller fragments without spin. Its barriers differed from our DFT code's by a mean 0.004 eV (0.6% of their mean size), and by at most 0.03."], "outcome": "The top is a saddle that was converged on DFT's forces, with a negative curvature along its mode. DFT relaxations from its two sides gave the structures before and after it. Those could stop at 0.05 eV/Å, so either may be a shelf and no true minimum.", "top_above_the_reactants_eV": {"rev-vdW-DF2": 1.29, "r²SCAN+rVV10": 1.47, "optB88-vdW": 1.28, "RPBE": 1.47, "range": "0.19 eV, 14% of their mean size (0.19 eV without RPBE)"}, "reaction_energy_eV": {"rev-vdW-DF2": -0.2, "r²SCAN+rVV10": -0.17, "optB88-vdW": -0.27, "RPBE": -0.03, "range": "0.24 eV, 143% of their mean size (0.10 eV without RPBE)", "signs": "too near zero to tell"}, "rates": {"about": "By transition-state theory, at kT/h over the highest in free energy of the top and the two sides, with no tunnelling, diffusion or count of equivalent paths. Where two fragments meet, a constant is per site, and is to be multiplied by both coverages. The adsorbate's atoms vibrate harmonically on a rigid slab, with imaginary modes and those under 50 cm⁻¹ raised to that, which understates the entropy of what is loosely bound.", "°C": [200, 300, 400], "forward": {"rev-vdW-DF2_zero_point_change_to_the_top_eV": -0.2, "rev-vdW-DF2_prefactor_over_the_top_at_300_°C_per_s": "7.7e+12", "log10_rate_constant_per_s": {"rev-vdW-DF2": [1.2, 3.3, 4.7], "r²SCAN+rVV10": [-0.7, 1.7, 3.4], "optB88-vdW": [1.3, 3.4, 4.8], "RPBE": [-0.7, 1.7, 3.4], "range": [2.0, 1.7, 1.4], "range_without_RPBE": [2.0, 1.7, 1.4]}}, "backward": {"rev-vdW-DF2_zero_point_change_to_the_top_eV": -0.06, "rev-vdW-DF2_prefactor_over_the_top_at_300_°C_per_s": "1.3e+13", "log10_rate_constant_per_s": {"rev-vdW-DF2": [-2.3, 0.5, 2.4], "r²SCAN+rVV10": [-3.8, -0.8, 1.4], "optB88-vdW": [-2.8, 0.0, 2.0], "RPBE": [-2.3, 0.4, 2.4], "range": [1.5, 1.3, 1.0], "range_without_RPBE": [1.5, 1.3, 1.0]}}}, "in_rev-vdW-DF2": {"apart": {"NH2*": "N to 1 Nb and 1 Si", "H*": "H to 1 Nb and 1 Si", "NH*": "N to 2 Nb and 1 Si"}, "along_the_path": {"before": {"eV_against_the_top_on_the_structures_mesh": -0.57, "parting_N1–H2_Å": 1.04, "bonded": "N to 2 Nb and 1 Si"}, "top": {"eV_against_the_top_on_the_structures_mesh": 0.0, "parting_N1–H2_Å": 1.46, "bonded": "N to 2 Nb and 1 Si; H to 1 Nb"}, "after": {"eV_against_the_top_on_the_structures_mesh": -1.19, "parting_N1–H2_Å": 2.6, "bonded": "N to 2 Nb and 1 Si; H to 2 Nb"}}, "at_the_top": {"bonds_to_the_slab_Å": {"N1–Si(s)": [1.83], "N1–Nb(s)": [2.28, 2.38], "H2–Nb(s)": [1.92]}, "own_bonds_Å": {"N1–H3": 1.03}, "bader_charge_e": -1.11, "bader_charges_e": {"N1": -1.49, "H2": -0.01, "H3": 0.39}, "work_function_eV": {"clean": 4.98, "with_it": 4.76}, "d_band_centre_of_the_bonded_atoms_when_clean_eV": 0.6, "largest_move_of_a_slab_atom_Å": 0.94, "wavenumbers_cm-1": "1326i 248 385 497 553 809 983 1400 3377", "structure_Å": "N1 0.00 0.00 0.11; H2 1.09 -0.97 0.15; H3 0.08 0.47 1.02; Nb(s) -1.15 1.28 -1.53; Nb(s) 1.86 0.17 -1.20; Si(s) -1.43 -1.13 -0.11"}}, "notes_on_the_results": {"doubts": ["NH* moves an atom of the slab by 0.77 Å, so it doesn't simply lie on the face as that was cut.", "The top moves an atom of the slab by 0.94 Å, so it doesn't simply lie on the face as that was cut."]}, "run_times": ["a search for a fragment's poses with the learned potential PET-MAD (90 atoms): 278 s on 16 vCPUs (Intel Xeon).", "a search for a step's saddles with the learned potential PET-MAD (90 atoms): 639 s on 16 vCPUs (Intel Xeon).", "rev-vdW-DF2 search for a saddle and its ends in our DFT code, with the learned potential PET-MAD choosing the steps (90 atoms): 595 s on 16 vCPUs (AMD EPYC).", "rev-vdW-DF2 relaxation of a slab in our DFT code (87 atoms): 33 s on 16 vCPUs (AMD EPYC).", "rev-vdW-DF2 single point on a slab in our DFT code, with a search for lower electronic states, 3 runs (87 to 90 atoms): 16 to 177 s each on 16 vCPUs (AMD EPYC).", "r²SCAN+rVV10 single point on a slab in our DFT code, with a search for lower electronic states, 2 runs (87 to 90 atoms): 119 to 126 s each on 16 vCPUs (AMD EPYC).", "optB88-vdW single point on a slab in our DFT code, with a search for lower electronic states, 2 runs (87 to 90 atoms): 36 to 61 s each on 16 vCPUs (AMD EPYC, Intel Xeon).", "RPBE single point on a slab in our DFT code, with a search for lower electronic states, 2 runs (87 to 90 atoms): 31 to 50 s each on 16 vCPUs (AMD EPYC, Intel Xeon).", "searches for saddles and their ends with a learned potential, and not DFT (90 atoms): 5 s on one shared H100.", "rev-vdW-DF2 force constants of an adsorbate by finite differences in our DFT code (90 atoms): 230 s on 16 vCPUs (AMD EPYC)."]}